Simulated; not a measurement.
{"formula": "BaCaAs2O7", "space_group": "P-1", "property": "electronic permittivity and Born charges", "method": {"name": "HSE06 perturbation theory, with the ions held, on the structure from r²SCAN", "program": "dft", "known_error": "In our tests of HSE06 on 19 crystals without moments, the electronic permittivity was typically 2% from the measured one, and at worst 35% too low."}, "notes": ["The indices and the reflectance, at normal incidence, hold well below the gap and above the vibrations, and the polarisability is by Clausius and Mossotti's relation. A single permittivity is a mean over directions, and the single index and the reflectance follow from the mean electronic permittivity. The principal indices are listed lowest first, and the birefringence is their spread.", "Tensors have x along a and y in the plane of a and b, and a Born tensor is that of the atom at its site's listed position, with a row for each direction of the field. An element's sites are numbered in the structure's order.", "The structure's stability wasn't tested in HSE06.", "The remaining notes are on the crystal's structure and ground state.", "The gap in r²SCAN is typically 20 to 30% too narrow, by our tests."], "structure": {"cell": {"a": 5.942, "b": 7.29, "c": 7.833, "alpha": 101.17, "beta": 90.28, "gamma": 95.83}, "sites": [["Ba", "2i", 0.22, 0.2685, 0.4336], ["Ca", "2i", 0.195, 0.1611, 0.8966], ["As", "2i", 0.2844, 0.6661, 0.8946], ["As", "2i", 0.3, 0.7704, 0.3112], ["O", "2i", 0.0824, 0.9013, 0.321], ["O", "2i", 0.0892, 0.8181, 0.8868], ["O", "2i", 0.2212, 0.4514, 0.7776], ["O", "2i", 0.2705, 0.6132, 0.1075], ["O", "2i", 0.2817, 0.6375, 0.462], ["O", "2i", 0.4499, 0.1015, 0.681], ["O", "2i", 0.4549, 0.233, 0.1254]], "relaxed_in": "r²SCAN", "starting_structure": "a guess, made by putting other elements into another crystal's structure, and relaxing or resizing it with learned potentials"}, "values": {"electronic_permittivity": 2.89, "refractive_index": 1.7, "principal_refractive_indices": [1.685, 1.697, 1.714], "birefringence": 0.03, "reflectance_below_the_gap": 0.067, "electronic_polarisability_Å3_per_formula_unit": 15.2, "electronic_permittivity_tensor": [[2.88, 0, 0], [0, 2.84, 0.01], [0, 0.01, 2.94]], "born_charges_e": [{"site": "Ba", "mean": 2.77, "tensor": [[2.51, 0, -0.07], [0.06, 2.9, 0.19], [-0.03, -0.03, 2.91]]}, {"site": "Ca", "mean": 2.45, "tensor": [[2.73, 0.02, 0.04], [0.09, 2.42, -0.14], [0, 0.01, 2.21]]}, {"site": "As1", "mean": 3.38, "tensor": [[3.34, -0.09, -0.02], [-0.12, 3.16, 0.17], [-0.06, -0.26, 3.65]]}, {"site": "As2", "mean": 3.37, "tensor": [[3.45, -0.03, 0.04], [-0.17, 2.98, -0.19], [0.05, 0.37, 3.69]]}, {"site": "O1", "mean": -1.8, "tensor": [[-2.1, 0.26, -0.13], [0.26, -1.86, -0.08], [-0.02, -0.19, -1.44]]}, {"site": "O2", "mean": -1.74, "tensor": [[-1.99, 0.48, 0.06], [0.41, -1.83, -0.01], [-0.05, 0.11, -1.4]]}, {"site": "O3", "mean": -1.64, "tensor": [[-1.19, -0.05, -0.03], [-0.06, -1.95, -0.39], [-0.05, -0.49, -1.78]]}, {"site": "O4", "mean": -1.81, "tensor": [[-1.12, 0.02, 0], [0.02, -1.15, -0.06], [0, -0.09, -3.17]]}, {"site": "O5", "mean": -1.68, "tensor": [[-1.47, 0, -0.02], [-0.02, -1.96, 0.41], [-0.02, 0.52, -1.6]]}, {"site": "O6", "mean": -1.65, "tensor": [[-2.05, -0.22, 0.12], [-0.17, -1.42, 0.08], [0, -0.05, -1.5]]}, {"site": "O7", "mean": -1.66, "tensor": [[-2.12, -0.39, 0], [-0.31, -1.3, 0.03], [0.18, 0.1, -1.57]]}]}, "ground_state": {"method": "r²SCAN", "program": "dft", "energy_above_hull_meV_per_atom": 0, "magnetic_order": "none"}, "run_times": {"this_property": ["HSE06 single point (22 atoms, 8 k-points): 30 s on 16 vCPUs (Intel Xeon).", "HSE06 DFPT permittivity and Born charges with their ground state (22 atoms, 8 k-points, further k-points of its own for the field's response): 2.3 min on 16 vCPUs (Intel Xeon).", "Together these used 45 vCPU-minutes."]}}